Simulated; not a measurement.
{"formula": "YTiP", "space_group": "Pnma", "property": "relaxed structure and formation energy", "method": {"name": "r²SCAN", "program": "dft", "known_error": "On compounds other than oxides and halides in our tests, it missed measured formation enthalpies by 0.06 eV per atom and volumes by 1.6% on average. Its competing phases and elements may have used any of our builds. Put on one zero, their energies agreed within 0.13 meV per atom in nine of ten, but about one magnetic run in fifty ended in another state."}, "notes": ["A learned potential took the relaxation's first steps, and DFT finished it. No distortion of lower symmetry was looked for, except any that an order of spins or orbitals brings, so the crystal may be unstable against one.", "The hull is built from a list of measured and predicted phases of these elements, in the same method. Most of those were relaxed by a learned potential and then loosely by DFT, which in a few left the potential's cell as it was.", "In our tests the cohesive energies of 22 transition metals missed by 0.4 eV per atom on average, and a compound carries its elements' errors in proportion.", "The formation energy is relative to hcp Y (ferromagnetic in r²SCAN, unlike the real metal; the moments lower that metal by about 40 meV per Y atom), ω-Ti (lower in r²SCAN than its usual form) and black P (measured enthalpies usually start from red P or else from white P, which lies higher).", "A non-collinear magnetic order, of which none was calculated, may be lower.", "r²SCAN can give a metal moments that are too large, or that the real one lacks, and can choose the wrong order."], "caution": "Some of these results are doubtful; see the notes after them.", "structure": {"cell": {"a": 7.002, "b": 3.842, "c": 8.483}, "sites": [["Y", "4c", 0.0458, 0.25, 0.1692], ["Ti", "4c", 0.1263, 0.25, 0.5549], ["P", "4c", 0.2604, 0.25, 0.8668]], "relaxed_in": "r²SCAN", "before_relaxation": {"source": "a calculated one from the Alexandria database", "space_group": "Pnma", "cell": {"a": 7.041, "b": 3.858, "c": 8.316}, "sites": [["Y", "4c", 0.0414, 0.25, 0.1681], ["Ti", "4c", 0.1263, 0.25, 0.5503], ["P", "4c", 0.2628, 0.25, 0.865]]}}, "values": {"formation_energy_eV_per_atom": -1.185, "energy_above_hull_meV_per_atom": 66, "cohesive_energy_eV_per_atom": 5.25, "band_gap_eV": 0.0, "states_at_fermi_level_per_eV_per_atom": 0.13, "unenhanced_sommerfeld_coefficient_mJ_per_K2_per_mol_of_atoms": 0.31, "density_g_per_cm3": 4.88, "volume_Å3_per_atom": 19.02, "magnetic_order": "antiferromagnetic", "kind_of_order_is_decided_in_this_method": true, "net_moment_μB_per_formula_unit": 0.0, "dimensions_of_bonding": 3, "is_polar": false, "nearest_neighbours_Å": {"Ti–P": 2.62, "Y–P": 2.89}, "neighbours": {"Y": "5 P (2 at 2.89, 2 at 2.90 and 1 at 2.97 Å), 6 Ti at 3.15 to 3.50 Å and 2 Y at 3.51 Å", "Ti": "4 P (2 at 2.62, 1 at 2.65 and 1 at 2.81 Å), 2 Ti at 2.77 Å and 6 Y at 3.15 to 3.50 Å [TiP₄ tetrahedron, angles 94 to 118°]", "P": "4 Ti (2 at 2.62, 1 at 2.65 and 1 at 2.81 Å) and 5 Y (2 at 2.89, 2 at 2.90 and 1 at 2.97 Å)"}, "lowest_mixture_of_other_formulas": [{"formula": "Y6P5", "space_group": "C2/m", "share_of_atoms": 0.611, "formation_energy_eV_per_atom": -1.709, "structure_is_from": "Alexandria"}, {"formula": "Ti3P", "space_group": "P4_2/n", "share_of_atoms": 0.222, "formation_energy_eV_per_atom": -0.927, "structure_is_from": "the Materials Project"}, {"formula": "Ti", "share_of_atoms": 0.167}], "energy_above_that_mixture_meV_per_atom": 66}, "notes_on_the_results": {"notes": ["The states at the Fermi level are averaged over about 0.1 eV. Its bands overlap so little that this average may be what gives it most of them, so they and the Sommerfeld coefficient are only rough.", "Through its 5 P, Y shares edges with 6 Y and 6 Ti, and corners with 8 Y (Y–P–Y 137 to 138°) and 8 Ti. Through its 4 P, Ti shares edges with 6 Y and 2 Ti, and corners with 8 Y and 8 Ti (Ti–P–Ti 94 to 132°).", "Another structure of this formula, one from OQMD in space group P4/nmm, lies 46 meV per atom below the crystal. That structure has a formation energy of −1.230 eV per atom and 18.9 Å³ per atom, and is listed with 6 atoms in its primitive cell. On its own mesh of k-points, that structure's gap is zero in r²SCAN (a full calculation may find another magnetic order, and a gap that differs by about 1 eV).", "In its magnetic order, a distortion strains the crystal by up to 0.5% and shifts atoms by up to 0.02 Å, which is averaged out in the structure that is given.", "It has no gap, as the valence and conduction bands overlap, by at least 0.06 eV.", "Its bands, in r²SCAN, touch or overlap only slightly, and that functional can close a real gap."]}, "run_times": {"relaxation_and_ground_state": ["The learned potential PET-MAD, first guess at the structure, which DFT may not use (12 atoms): 15 s on 4 vCPUs (AMD EPYC).", "r²SCAN single point, 6 runs (12 atoms): from 6 s (144 k-points, light settings) to 22 s (144 k-points, spin-polarised, light settings) on 4 vCPUs (AMD EPYC), summing to 83 s.", "r²SCAN single point, 14 runs (spin-polarised): from 6 s (12 atoms, 192 k-points, light settings) to 2.8 min (24 atoms, 200 k-points) on 16 vCPUs, summing to 9.3 min.", "r²SCAN relaxation, 3 runs (spin-polarised): from 37 s (12 atoms, 168 k-points, 5 steps) to 75 s (24 atoms, 96 k-points, 6 steps) on 16 vCPUs (Intel Xeon), summing to 2.8 min.", "r²SCAN single point with band energies, 3 runs (24 atoms, 200 k-points, spin-polarised): from 33 s (bands at 23 k-points) to 2.8 min (bands at 167 k-points) on 16 vCPUs, summing to 5.0 min.", "Together these used 4.7 vCPU-hours."]}}